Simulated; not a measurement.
{"formula": "BiScO3", "space_group": "R3c", "property": "point defect", "of": {"defect": "F on O's site"}, "method": {"name": "r²SCAN supercell at one k-point, searched from several starting structures in PBEsol, corrected for its size, and set against HSE06's band edges", "program": "VASP 6.6.1, with our DFT code for the band edges and the permittivity, and pydefect 0.10.1 for the correction"}, "notes": ["Charges from +1 to −1 were calculated, in a supercell of 60 atoms whose images lie 10.0 Å apart. There, at one mean-value k-point, away from Γ, VASP relaxed twelve defect structures with PBEsol, and then, with r²SCAN, the best at each charge that the defect held. A relaxation stops, often at its first step in the second functional, once it is predicted to gain under 4 meV more in the first or 8 meV in the second, and that gain is counted. One that runs out of steps may have up to 50 meV left. The size correction (after Kumagai and Oba) uses a static permittivity of 26 to 40 by axis.", "The remaining notes are on the crystal's structure and ground state.", "With spin–orbit coupling a gap in r²SCAN is usually too narrow, so it needn't be nearer the real one than the gap without."], "caution": "Some of these results are doubtful; see the notes after them.", "structure": {"cell": {"a": 5.756, "c": 14.423}, "sites": [["Bi", "6a", 0, 0, 0], ["Sc", "6a", 0, 0, 0.2148], ["O", "18b", 0.1013, 0.359, 0.2772]], "relaxed_in": "r²SCAN", "starting_structure": "a calculated one from the Materials Project"}, "values": {"host_band_gap_eV": 4.29, "stable_charges": [1, 0, -1], "transition_levels": [{"charges": "+1/0", "above_valence_band_eV": 3.44, "below_conduction_band_eV": 0.85, "kind": "electron localised at the defect"}, {"charges": "0/-1", "above_valence_band_eV": 3.59, "below_conduction_band_eV": 0.7}], "formation_energy_with_fermi_level_at_valence_band_top_eV": {"+1": -2.05, "0": 1.39, "-1": 4.98}, "formation_energy_with_fermi_level_in_mid_gap_eV": 0.09, "growth_for_these_energies": {"favours_the_defect": "most", "chemical_potentials_from_elements_at_0_K_eV": {"F": -3.69, "O": -2.14}, "in_equilibrium_with": ["the phases into which the crystal would decompose, in its place", "elemental Bi", "solid Bi₂O₃ from the Materials Project", "solid BiOF from the Materials Project"]}, "unpaired_electrons": {"+1": 0, "0": 1, "-1": 0}, "capture_of_a_carrier": {"charge_before": 0, "captures": "hole", "zero_phonon_line_eV": 3.44, "relaxation_energy_eV": 1.56, "mean_phonon_energy_meV": 31, "huang_rhys_factor": 50.4, "classical_barrier_to_nonradiative_capture_eV": 0.57, "emission_peak_if_radiative_eV": 1.89, "emission_width_at_300_K_eV": 0.71}}, "ground_state": {"method": "r²SCAN", "program": "our DFT code", "energy_above_hull_meV_per_atom": 27, "magnetic_order": "none"}, "notes_on_the_results": {"notes": ["Aligned by the mean electrostatic potential, HSE06's valence-band top lies 0.51 eV below r²SCAN's, and its conduction-band bottom 0.20 eV above r²SCAN's, whose gap is 3.58 eV with the supercell's settings. These values leave out spin–orbit coupling, which narrows the ground state's gap by 0.46 eV. Unless it is said below, a deep level stays put while those edges move, so its depth changes by that edge's shift.", "At the level (+1/0) the electron is localised on a single Bi (one with 5 O neighbours). Its energy is taken from the orbital that it fills, in the distorted cell with that orbital empty, since r²SCAN would spread it out, and moves with the conduction-band bottom from r²SCAN to HSE06.", "At a charge of +1, it has 2 Sc at 2.11 to 2.26 Å, where O had 2 Sc at 2.05 to 2.19 Å and 1 Bi at 2.26 Å (of which 1 Bi is now 2.63 Å away). At a charge of −1, it has 2 Sc at 2.10 to 2.39 Å, where O had 2 Sc at 2.05 to 2.19 Å and 1 Bi at 2.26 Å (of which 1 Bi is now 3.21 Å away), and lies 1.1 Å off the site. At a charge of 0 the defect has the localised electron. 61% of its orbital is on one Bi. The Bi's 5 bonds to O, of 2.23 to 2.60 Å, change by between −0.22 and +0.76 Å. The Bi moves 0.59 Å relative to those neighbours.", "These energies put the crystal 27 meV per atom above its competing phases of other formulas, which is within the functional's error, so it is taken as level with them, which narrows the chemical potentials' range or fixes them.", "At a charge of 0 the defect can capture a hole from the valence-band top, which frees 3.44 eV. The atoms then move, by 7.5 amu^½ Å in mass-weighted distance, and give 1.56 eV to phonons, so the emission peaks at 1.89 eV. Of that relaxation, 0.30 eV is the correction for the cell's size, mostly for the ions' polarisation beyond it. The motion and its forces are only those within the cell. By the forces that set off that motion, the phonons' mean energy is 31 meV, and so the Huang–Rhys factor is 50. That makes the band 0.52 eV wide at half its height in the cold, and 0.71 eV at 300 K. The two states' parabolas cross 0.57 eV up, which is the classical barrier to capture without light. Any error in HSE06's gap passes into these energies. Stiff modes rule the phonons' mean energy, so the Huang–Rhys factor is a lower bound. The hole is taken from its band's edge, though by this method it first traps itself in this crystal, by 0.55 eV, which would lower the zero-phonon line by as much. In our tests in GaN, this method's emission peaks were 0.15 to 0.9 eV too low.", "By this method an electron also traps itself in the perfect crystal, by 0.46 eV, so no more than the rest of its depth binds it to the defect.", "F₂ and O₂ are taken as no richer than at 1000 K and 1 bar, and all else is at 0 K. With the Fermi level less than 2.05 eV above the valence-band top its energy is below zero, so it would form until it had pushed the Fermi level back.", "The charge 0 is stable by only 0.07 eV, which is within this method's error, so it may not be stable at all. Only the nearest neighbours are listed, so longer bonds may be left out. In such a compound of Bi, HSE06's gap may be too wide as well as too narrow, and the levels' depths err with it. The edges' error also passes into the formation energies of charged states, and of those with a shallow or localised carrier.", "Another form of this crystal is 2 meV per atom lower, so this one may be unstable to a distortion that this supercell can't hold.", "The remaining notes are on the crystal's structure and ground state.", "Without spin–orbit coupling, a wide gap in r²SCAN of an oxide of Bi is typically within about 10% of the measured edge of absorption."], "on_the_method": {"known_error": "Twenty donors' levels were 0.15 eV from measured ones on average, but the seven deeper than 0.1 eV were 0.4 off and the worst 1.4; formation energies were 0.5 eV off for Schottky and Frenkel pairs, nearly all in halides, and a like calculation of neutral oxygen vacancies was 0.8 eV off."}}, "run_times": {"this_property": ["Our DFT code, r²SCAN single point (10 atoms, 4×4×4 k-mesh): 10 s on 4 vCPUs (Intel Xeon).", "Our DFT code, HSE06 single point with band energies (10 atoms, 50 k-points, bands at 4 k-points): 23 s on 16 vCPUs (AMD EPYC).", "Our DFT code, r²SCAN single point with band energies (10 atoms, 5×5×5 k-mesh, bands at 4 k-points): 6 s on 4 vCPUs (AMD EPYC 9R45).", "Our DFT code, r²SCAN DFPT Γ-point phonons, permittivity and Born charges with their ground state (10 atoms, 4×4×4 k-mesh, further k-points of its own for the field's response): 18 s on 16 vCPUs (AMD EPYC).", "pydefect, finite-size charge corrections, 18 runs: 2 to 3 s each on 4 vCPUs, summing to 39 s.", "Its runs, timed or not, include those on the perfect crystal, and any on an element, but not those behind its hull of competing phases."]}}